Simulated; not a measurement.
{"formula": "WMoSe4", "space_group": "Cmm2", "property": "point defect", "of": {"defect": "W on Mo's site"}, "method": {"name": "DD-RSH-CAM supercell at one k-point, with the atoms held where r²SCAN+rVV10 left them after a search in PBEsol, and corrected for its size", "program": "VASP 6.6.1, with our DFT code for the band gap and the permittivities, and pydefect 0.10.1 for the correction", "known_error": "This sort of defect wasn't checked systematically, but donors' levels deeper than 0.1 eV were 0.4 eV from measured ones on average, and anion vacancies' 0.2 eV."}, "notes": ["Charges from +2 to −2 were calculated, in a supercell of 48 atoms whose images lie 10.1 Å apart. There, at one mean-value k-point, away from Γ, VASP relaxed twelve defect structures with PBEsol, and then, with r²SCAN+rVV10, the best at each charge that the defect held. A relaxation stops, often at its first step in the second functional, once it is predicted to gain under 4 meV more in the first or 8 meV in the second, and that gain is counted. One that runs out of steps may have up to 50 meV left. The size correction (after Kumagai and Oba) uses a static permittivity of 6.2 to 15.4 by axis.", "Where W has a partly filled d or f shell, its levels are less sure, since its structures and spins are r²SCAN's, and a hybrid too can misplace such a shell.", "An electron that might trap itself beside it wasn't sought. Only the nearest neighbours are listed, so longer bonds may be left out."], "caution": "The crystal's structure or ground state is in some doubt; see the notes after the results.", "values": {"host_band_gap_eV": 1.49, "stable_charges": [0], "transition_levels": []}, "structure": {"cell": {"a": 3.311, "b": 13.329, "c": 5.713}, "sites": [["W", "2a", 0, 0, 0], ["Mo", "2b", 0, 0.5, 0.4978], ["Se", "4e", 0, 0.1247, 0.3323], ["Se", "4e", 0, 0.3756, 0.8327]], "relaxed_in": "r²SCAN+rVV10", "starting_structure": "a calculated one from the Open Quantum Materials Database"}, "ground_state": {"method": "r²SCAN+rVV10", "program": "our DFT code", "energy_above_hull_meV_per_atom": 6, "magnetic_order": "none"}, "notes_on_the_results": {"notes": ["VASP then ran DD-RSH-CAM on one of the defect's structures and on the perfect cell, with the atoms held. Those are the states that were stable in r²SCAN or might become so, and the hybrid hasn't tested any other charge. The valence-band top is the perfect cell's highest level, moved by r²SCAN's step from its k-point to the true top, and the gap of 1.5 eV is DD-RSH-CAM's by our DFT code. These values leave out spin–orbit coupling, which narrows the ground state's gap by 0.04 eV. DD-RSH-CAM's share of exact exchange falls from 100% at short range to 8% at long range, which is the inverse of the crystal's electronic permittivity, and is half way between at 0.4 Å. Where a band edge is made of d levels whose shell isn't full, DD-RSH-CAM's gap can be far too wide: by 1 to 3 eV in the monoxides from MnO to NiO (Liu et al., 2020, J. Phys.: Condens. Matter 32, 015502). In our tests it is 0.7 eV too wide in TiO₂, whose shell is empty, and in LiCoO₂, whose cobalt has no moment, it is 6.5 eV where HSE06 gives 4.2.", "The defect is neutral at every Fermi level, with no level found in the gap. No positive state was found to be stable in the gap. No negative state was found to be stable in the gap.", "Counting from the valence-band top, the study from r²SCAN+rVV10's energies, in HSE06's gap of 1.5 eV, has no level in the gap.", "At a charge of 0, it has 6 Se at 2.53 Å, where Mo had 6 Se at 2.53 Å.", "The remaining notes are on the crystal's structure and ground state.", "Another structure of this formula, one from the Materials Project in space group P-6m2, lies 5 meV per atom below the crystal.", "At its size, the gap in r²SCAN+rVV10 is typically 20 to 40% too narrow, by our tests, and can be under half the real one."]}, "run_times": {"this_property": ["Our DFT code, r²SCAN DFPT permittivity and Born charges with their ground state (6 atoms, 144 k-points, further k-points of its own for the field's response): 24 s on 16 vCPUs (AMD EPYC).", "Our DFT code, RPA@r²SCAN dielectric matrix at one q-point with its ground state (6 atoms, 6 k-points, 1,132 empty bands, 150 eV screening cutoff): 29 s on 16 vCPUs (AMD EPYC).", "Our DFT code, DD-RSH-CAM single point (6 atoms, 144 k-points): 51 s on 16 vCPUs (AMD EPYC).", "Our DFT code, DD-RSH-CAM's screened stand-in single point with band energies (6 atoms, 144 k-points, bands at 4 k-points): 97 s on 16 vCPUs (AMD EPYC).", "Our DFT code, r²SCAN single point, 2 runs (6 atoms): 8 s (80 k-points) and 12 s (360 k-points) on 4 vCPUs (AMD EPYC).", "Our DFT code, r²SCAN single point with band energies, 4 runs (6 atoms): from 9 s (80 k-points, bands at 10 k-points) to 15 s (80 k-points, bands at 100 k-points) on 4 vCPUs (AMD EPYC), summing to 47 s.", "Our DFT code, HSE06 single point with band energies (6 atoms, 144 k-points, bands at 4 k-points): 81 s on 16 vCPUs (AMD EPYC).", "Our DFT code, r²SCAN DFPT Γ-point phonons, permittivity and Born charges with their ground state (6 atoms, 144 k-points, further k-points of its own for the field's response): 37 s on 16 vCPUs (AMD EPYC).", "pydefect, finite-size charge corrections, 11 runs: 2 to 3 s each on 4 vCPUs (AMD EPYC), summing to 29 s.", "Its runs, timed or not, include those on the perfect crystal, and the semilocal search for the defect's structures."]}}